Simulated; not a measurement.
{"formula": "MgZnSe2", "space_group": "Pmn2_1", "property": "point defect", "of": {"defect": "F on Se's site", "site": ["Se", "2a", 0, 0.8679, 0.2374]}, "method": {"name": "r²SCAN+rVV10 supercell at one k-point, searched from several starting structures in PBEsol, corrected for its size, and set against HSE06's band edges", "program": "VASP 6.6.1, with our DFT code for the band edges and the permittivity, and pydefect 0.10.1 for the correction", "known_error": "Twenty donors' levels were 0.15 eV from measured ones on average, but the seven deeper than 0.1 eV were 0.4 off and the worst 1.4; formation energies were 0.5 eV off for Schottky and Frenkel pairs, nearly all in halides, and a like calculation of neutral oxygen vacancies was 0.8 eV off."}, "notes": ["Charges from +1 to −1 were calculated, in a supercell of 48 atoms whose images lie 10.0 Å apart. There, at one mean-value k-point, away from Γ, VASP relaxed twelve defect structures with PBEsol, and then, with r²SCAN+rVV10, the best at each charge that the defect held. A relaxation stops, often at its first step in the second functional, once it is predicted to gain under 4 meV more in the first or 8 meV in the second, and that gain is counted. One that runs out of steps may have up to 50 meV left. The size correction (after Kumagai and Oba) uses a static permittivity of 7.8 to 8.0 by axis. Of two sites it is on the one that is lowest at a charge of +1, by 0.51 eV in PBEsol. Its other charges were started only there, and on another site its levels may differ.", "The remaining notes are on the crystal's structure and ground state.", "The gap in r²SCAN+rVV10 is typically 20 to 30% too narrow, by our tests."], "caution": "Some of these results are doubtful; see the notes after them.", "structure": {"cell": {"a": 4.08, "b": 8.203, "c": 5.783}, "sites": [["Mg", "2a", 0, 0.1315, 0], ["Zn", "2a", 0, 0.6188, 0.004], ["Se", "2a", 0, 0.3832, 0.264], ["Se", "2a", 0, 0.8679, 0.2374]], "relaxed_in": "r²SCAN+rVV10", "starting_structure": "a calculated one from the Alexandria database"}, "values": {"host_band_gap_eV": 2.98, "stable_charges": null, "transition_levels": [{"charges": "+1/0", "above_valence_band_eV": null, "below_conduction_band_eV": null}, {"charges": "0/-1", "above_valence_band_eV": null, "below_conduction_band_eV": null}], "formation_energy_with_fermi_level_at_valence_band_top_eV": {"+1": -0.09, "0": null, "-1": 4.62}, "formation_energy_with_fermi_level_in_mid_gap_eV": null, "growth_for_these_energies": {"favours_the_defect": "most", "chemical_potentials_from_elements_at_0_K_eV": {"F": -5.16, "Se": -1.66}, "in_equilibrium_with": ["the phases into which the crystal would decompose, in its place", "elemental Zn", "solid MgSe from the Materials Project", "solid ZnSe from the Materials Project", "solid MgF₂ from the Materials Project"]}, "unpaired_electrons": {"+1": 0, "0": 1, "-1": 0}}, "ground_state": {"method": "r²SCAN+rVV10", "program": "our DFT code", "energy_above_hull_meV_per_atom": 25, "magnetic_order": "none"}, "notes_on_the_results": {"notes": ["Aligned by the mean electrostatic potential, HSE06's valence-band top lies 0.34 eV below r²SCAN+rVV10's, and its conduction-band bottom 0.16 eV above r²SCAN+rVV10's, whose gap is 2.48 eV with the supercell's settings. Unless it is said below, a deep level stays put while those edges move, so its depth changes by that edge's shift.", "At a charge of +1, it has 3 Mg at 2.10 to 2.15 Å, where Se had 1 Zn at 2.45 Å and 3 Mg at 2.55 Å (of which 1 Zn is now 3.75 Å away), and lies 0.6 Å off the site. At a charge of −1, it has 3 Mg at 1.95 to 2.09 Å, where Se had 1 Zn at 2.45 Å and 3 Mg at 2.55 Å (of which 1 Zn is now 3.10 Å away), and lies 1.2 Å off the site. At a charge of 0 the defect has the localised electron. 36% of its orbital is on one Zn, with 30% in all on three Se nearby. The Zn's 3 bonds to Se, of 2.38 Å, lengthen by 0.13 Å. The Zn moves 0.76 Å relative to those neighbours.", "These energies put the crystal 25 meV per atom above its competing phases of other formulas, which is within the functional's error, so it is taken as level with them, which narrows the chemical potentials' range or fixes them.", "The following capture's numbers are only for information, and aren't settled, since the energy of one of its two charges isn't. At a charge of 0 the defect can capture a hole from the valence-band top, which frees 2.26 eV. The atoms then move, by 6.5 amu^½ Å in mass-weighted distance, and give 0.99 eV to phonons, so the emission peaks at 1.26 eV. Of that relaxation, 0.13 eV is the correction for the cell's size, mostly for the ions' polarisation beyond it. The motion and its forces are only those within the cell. By the forces that set off that motion, the phonons' mean energy is 21 meV, and so the Huang–Rhys factor is 47. That makes the band 0.34 eV wide at half its height in the cold, and 0.55 eV at 300 K. The two states' parabolas cross 0.40 eV up, which is the classical barrier to capture without light. Any error in HSE06's gap passes into these energies.", "At a charge of 0 the electron is loosely trapped. In our tests such ones came out up to 1.1 eV deeper than in HSE06, so that charge's energy and levels aren't settled. That charge may be the lowest in mid-gap, so the energy there isn't settled.", "These numbers aren't settled, and are only for information. The charges that came out stable are +1, 0 and −1. With the Fermi level at the valence-band top, the formation energy came out at 2.16 eV at a charge of 0. A localised carrier's energy is from an orbital of the distorted cell without it, and moves with its band edge from r²SCAN to HSE06. Counted from the valence-band top, the runs put the level (+1/0) at 2.26 eV and the level (0/−1) at 2.46 eV. In mid-gap the formation energy came out at 1.40 eV.", "F₂ is taken as no richer than at 1000 K and 1 bar, and all else is at 0 K. With the Fermi level less than 0.09 eV above the valence-band top its energy is below zero, so it would form until it had pushed the Fermi level back.", "Only the nearest neighbours are listed, so longer bonds may be left out. HSE06 often makes so wide a gap too narrow, by a few tenths of an eV or, in the widest, by over 2 eV, so levels may lie further from one edge or both than is given, and one just inside the true gap may be missed. The edges' error also passes into the formation energies of charged states, and of those with a shallow or localised carrier.", "Another form of this crystal is 1 meV per atom lower, so this one may be unstable to a distortion that this supercell can't hold."]}, "run_times": {"this_property": ["Our DFT code, r²SCAN single point, 2 runs (8 atoms): 10 s (48 k-points) and 13 s (210 k-points) on 4 vCPUs.", "Our DFT code, r²SCAN single point with band energies, 3 runs (8 atoms): from 6 s (48 k-points, bands at 4 k-points) to 13 s (48 k-points, bands at 87 k-points) on 4 vCPUs (AMD EPYC), summing to 26 s.", "Our DFT code, HSE06 single point (8 atoms, 64 k-points): 44 s on 16 vCPUs (Intel Xeon).", "Our DFT code, r²SCAN DFPT Γ-point phonons, permittivity and Born charges with their ground state (8 atoms, 80 k-points, 350-point k-mesh for the density and further k-points of its own for the field's response): 2.2 min on 4 vCPUs (AMD EPYC 9R45).", "pydefect, finite-size charge corrections, 14 runs: 2 to 3 s each on 4 vCPUs (AMD EPYC), summing to 31 s.", "Its runs, timed or not, include those on the perfect crystal, and any on an element, but not those behind its hull of competing phases."]}}